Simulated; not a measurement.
{"formula": "Sr3Pt3Ga8", "space_group": "Immm", "property": "optical response and colour of a metal", "method": {"name": "r²SCAN", "program": "dft", "known_error": "In our tests on 21 metals, its reflectance near 633 nm missed the measured one by 4 percentage points in the median, but by 19 to 28 in copper, TiN and AuAl₂, and in an earlier test by 38 in VN."}, "notes": ["The spectrum is that of independent particles, without local fields or spin–orbit coupling. The free electrons' damping isn't calculated, but taken as 0.1 eV. The transitions between bands are smeared by 0.1 eV, and their lifetimes, which would smooth peaks and dips, are left out.", "A reflectance is a flat surface's at normal incidence, and the colour is that of its mirror reflection in daylight. They and ε are means over polarisations. The film is free-standing and has that mean ε, and the sunlight is AM1.5G. The sphere is far smaller than the wavelength, and a value for a range is a mean over photon energy.", "The lowest plasmon is taken as the first energy at which ε₁ rises through zero with an ε₂ under 2, or under 5 if that zero is sharp. The strongest peak of energy loss can lie far higher. Over 8 eV ε₁ often grazes zero, so the plasmon can be many eV wide, and another zero could have counted. Its energy hasn't been tested against measurement."], "values": {"unscreened_plasma_energy_of_free_electrons_eV": 3.54, "least_unscreened_plasma_energy_over_polarisations_eV": 3.33, "polarisation_of_plasmon_and_onset": "along a", "lowest_plasmon_eV": 13.33, "interband_onset_eV": null, "reflectance_percent": {"450 nm": 52, "550 nm": 57, "633 nm": 59, "650 nm": 59}, "permittivity_at_633_nm": {"ε1": -1.2, "ε2": 24}, "interband_ε2": {"0.5 eV": 41, "0.75 eV": 39, "1 eV": 36, "1.25 eV": 29, "1.5 eV": 26, "2 eV": 23, "3 eV": 16, "5 eV": 6.1}, "plasmonic_quality_−ε1/ε2_at_633_nm": 0.05, "colour_CIELAB": {"L*": 80, "a*": 2, "b*": 4, "C*": 4}, "sunlight_absorbed_by_an_opaque_piece_percent": 42, "daylight_through_a_10_nm_film_percent": 22, "width_of_hyperbolic_range_eV": 0.0, "absorption_of_a_small_sphere_in_water_um2_per_um3": {"400 to 700 nm": 15, "700 to 1350 nm": 4.7}, "mean_interband_ε2_from_800_to_2500_nm": 34}, "structure": {"cell": {"a": 4.364, "b": 10.405, "c": 12.603}, "sites": [["Sr", "2a", 0, 0, 0], ["Sr", "4i", 0, 0, 0.3287], ["Pt", "2d", 0.5, 0, 0.5], ["Pt", "4h", 0, 0.2537, 0.5], ["Ga", "8l", 0, 0.287, 0.1136], ["Ga", "8l", 0, 0.3543, 0.3186]], "relaxed_in": "r²SCAN", "starting_structure": "a calculated one from the Alexandria database"}, "ground_state": {"method": "r²SCAN", "program": "dft", "energy_above_hull_meV_per_atom": 97, "magnetic_order": "none"}, "notes_on_the_results": {"notes": ["The free electrons' plasma energy is 3.54 eV (3.9 along a, 3.3 along b and 3.3 along c). The plasmon is given for light polarised along a, where the crystal conducts best. That polarisation's ε₁ first rises through zero at 0.76 eV, but with an ε₂ of 30 that is too damped to count as a plasmon. The lowest zero that is sharp, or has little loss, is the plasmon at 13.33 eV.", "For light polarised along a, the ε₂ of the transitions between bands is already over 1 at 0.3 eV, the lowest energy that is looked at, so no onset is given. A clear window, in which it stays under 1 just above the plasmon, is looked for only where the plasmon lies under 5 eV.", "At 633 nm, by axis, ε is 6.3 + 27i along a, −8.9 + 18i along b and −0.91 + 26i along c. Depending on the polarisation, it reflects 55% along a, 63% along b and 58% along c, a contrast of 8 points.", "The absorption of a small sphere of it in water has no strong, clear peak between 0.5 and 5 eV, but rises to 85 μm² per μm³ by 5 eV. The sphere's plasmon needs ε₁ near −3.5 and a small ε₂.", "From 0.83 eV to 2.22 eV, ε₁ is negative for one polarisation and positive for another, and that is the widest of several such stretches. But to count as hyperbolic it has to be larger in size than ε₂ in both, and no such range is 0.05 eV wide. Within that stretch it comes nearest at 1.84 eV, where ε is 11 + 25i along a, −9.0 + 21i along b and −1.6 + 27i along c."]}, "run_times": {"this_property": ["r²SCAN single point with independent-particle optics (14 atoms, 288 k-points, 144-point k-mesh for the optics, 208 bands, k·p interpolation between the k-points): 89 s on 16 vCPUs (Intel Xeon)."]}}